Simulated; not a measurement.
{"material": "MgIn on Ge(001)", "family": "metallic compounds on silicon and germanium", "design": {"semiconductor": "Ge", "face": "(001)", "contact": "MgIn"}, "name": "MgIn on Ge(001)", "semiconductor": "Ge", "semiconductor_face": "(001)", "contact": "MgIn", "contact_structure": "relaxed from COD 1538230", "contact_space_group": "P4/mmm", "spin": "none, so any magnetic order is left out", "terminating_element": null, "segregated_element": null, "method": "Periodic cells of alternating semiconductor and contact, each with two interfaces and its own orientation of the contact, which takes the strain. The learned potential PET-MAD chose each cell's endings and arrangement. Our DFT code then relaxed all but the semiconductor's middle in r²SCAN (PAW, 480 eV). That build's own runs of the bulk crystals set its energies and levels against tables of the crystals' lattices, energies of formation and HSE06 band edges. Those tables and the comparison with measurements were made beforehand, with older builds of our DFT code. The potential searched cell 3 twice, on slabs with 6 and with 12 Å of the contact, and the first structure was kept unless the second was over 0.02 J/m² lower by that potential. A barrier joins r²SCAN's Fermi level to the bulk's HSE06 band edges through the electrostatic potential in that middle, with spin–orbit coupling in the valence edge. It and the interface energy are means of the cell's two interfaces. The interface energy is against the bulk semiconductor and the strained contact, whose strain energy is the learned potential's, at the chemical potentials given, which are in the middle of any range that is left free, and against the pure element for any added atoms. That with no reservoir has each cell at the potentials that favour it least, of those that the two crystals allow. A relaxation has settled once its forces are under 0.12 eV/Å and the next step promises under 0.03 eV, or once they are under 0.35 eV/Å and two steps have gained under 0.03 eV.", "check_against_measurements": {"summary": "This method failed its comparison with measurements on such contacts. Against published barriers of 12 compound contacts on Si and Ge, half of them sputtered nitrides and most with one reading, it was 0.30 eV off (root mean square). The difference between two contacts was 0.36 eV off, which is worse than the 0.26 eV of predicting none, and had the right sign in only 7 of 18 pairs that differ by 0.2 eV or more. Three of the nitrides, including the worst miss, had an amorphous layer at the interface, which the calculation lacks, but it fails without them too. SiGe and interface energies are unchecked. So these values are this method's, and aren't known to be a real contact's.", "properties": {}}, "known_limit": "In the comparison with measurements, six of the seven contacts on Ge whose electron barriers were calculated under 0.35 eV measure 0.49 to 0.60 eV. So a low calculated electron barrier on Ge, or a high one for holes, is probably not a real contact's.", "notes": ["every interface is clean and at 0 K; the search lets the outer 3 to 4 Å of each crystal mix, which for a reactive metal can take up most or all of the contact, as that may be only 11 Å thick", "the search is short and can miss the lowest arrangement, and the barriers have no image lowering or band bending", "the k-mesh is shifted to leave out the zone's centre, so states at a band's very edge aren't sampled; a negative barrier means that the Fermi level lies in the band, and its size is rough", "VASP supplied the band edges' small steps from the k-mesh to the true extrema, and the spin–orbit shift"], "caution": "Some of these results are doubtful; see the notes after them.", "electron_barrier_eV": 0.43, "hole_barrier_eV": 0.22, "hse06_band_gap_eV": 0.65, "interface_energy_J_per_m2": 0.54, "interface_energy_with_no_reservoir_J_per_m2": 0.63, "values_are": "means over the cells", "cells_without_a_result": 0, "barrier_standard_error_eV": 0.07, "barrier_standard_error_is": "from the 0.14 eV by which such a contact's cells usually scatter", "chemical_potentials_against_the_elements_eV": {"Ge": 0.0, "Mg": -0.14, "In": -0.14}, "cells": [{"contact_face": "(001)", "contact_strains_percent": [-1.3, -1.3], "area_angstrom2": 80.5, "formula": "Ge75In24Mg34", "electron_barrier_eV": 0.34, "hole_barrier_eV": 0.32, "interface_energy_J_per_m2": 0.58, "depth_of_the_deepest_atom_whose_bonding_differs_from_the_bulks_angstrom": 4.3, "k_mesh": [4, 4, 1], "largest_force_eV_per_angstrom": 0.065, "relaxation_settled": true, "thickest_mixed_layer_angstrom": 2.7, "contact_atoms": 58, "contact_atoms_over_3.6_angstrom_from_the_semiconductors": 38, "structure_from_the_learned_potential": {"lattice_angstrom": [[4.013, 8.027, 0.0], [-8.027, 4.013, 0.0], [1.734, -1.913, 37.358]], "species": ["In", "In", "In", "In", "In", "In", "In", "In", "Mg", "Mg", "Mg", "Mg", "Mg", "Ge", "Mg", "Mg", "Ge", "Ge", "Ge", "Ge", "Mg", "Mg", "Ge", "Ge", "Ge", "Ge", "Ge", "Ge", "Ge", "Ge", "Ge", "Ge", "Ge", "Ge", "Ge", "Ge", "Ge", "Ge", "Ge", "Ge", "Ge", "Ge", "Ge", "Ge", "Ge", "Ge", "Ge", "Ge", "Ge", "Ge", "Ge", "Ge", "Ge", "Ge", "Ge", "Ge", "Ge", "Ge", "Ge", "Ge", "Ge", "Ge", "Ge", "Ge", "Ge", "Ge", "Ge", "Ge", "Ge", "Ge", "Ge", "Ge", "Ge", "Ge", "Ge", "Ge", "Ge", "Ge", "Ge", "Ge", "Ge", "Ge", "Ge", "Ge", "Ge", "Ge", "Ge", "Mg", "Ge", "Ge", "Ge", "Ge", "Ge", "Mg", "Mg", "Mg", "Mg", "Mg", "Mg", "Mg", "Mg", "In", "In", "In", "In", "In", "In", "In", "In", "Mg", "Mg", "Mg", "Mg", "Mg", "Mg", "Mg", "Mg", "In", "In", "In", "In", "In", "In", "In", "In", "Mg", "Mg", "Mg", "Mg", "Mg", "Mg", "Mg", "Mg"], "cartesian_positions_angstrom": [[0.3, 5.95, -14.385], [-5.751, 3.951, -14.366], [-1.723, 1.854, -14.355], [-0.677, 9.046, -14.344], [1.268, 2.906, -14.177], [3.365, 6.889, -14.146], [-3.816, 7.908, -14.086], [-2.811, 4.933, -14.035], [-0.982, 3.478, -12.01], [1.458, 8.102, -11.948], [2.06, 4.46, -11.59], [-4.268, 3.003, -11.921], [-7.28, 4.777, -11.973], [-0.399, 6.094, -11.798], [-1.967, 8.353, -11.84], [-2.797, 5.873, -10.379], [-5.509, 5.927, -10.176], [3.488, 6.574, -10.79], [-2.347, 2.18, -10.066], [-2.156, 10.291, -10.015], [0.219, 5.987, -9.259], [0.098, 2.077, -9.146], [-2.059, 8.045, -8.802], [-5.942, 8.095, -8.704], [2.132, 7.993, -8.841], [-2.032, 4.136, -8.515], [-5.887, 4.108, -8.451], [0.018, 8.052, -7.292], [-3.967, 8.046, -7.201], [0.059, 3.962, -7.082], [0.002, 0.02, -7.127], [-3.94, 4.017, -6.989], [0.007, 9.979, -5.689], [-4.008, 6.076, -5.68], [-4.012, 10.021, -5.713], [-0.006, 1.979, -5.64], [0.003, 6.06, -5.73], [2.007, 6.02, -4.257], [-2.007, 2.007, -4.257], [-2.007, 6.02, -4.257], [-2.007, 10.033, -4.257], [-6.02, 6.02, -4.257], [2.007, 8.027, -2.838], [-2.007, 4.013, -2.838], [-2.007, 8.027, -2.838], [-6.02, 4.013, -2.838], [-6.02, 8.027, -2.838], [-4.013, 8.027, -1.419], [0.0, 0.0, -1.419], [0.0, 4.013, -1.419], [0.0, 8.027, -1.419], [-4.013, 4.013, -1.419], [-4.013, 10.033, 0.0], [0.0, 2.007, 0.0], [0.0, 6.02, 0.0], [0.0, 10.033, 0.0], [-4.013, 6.02, 0.0], [-2.007, 6.02, 1.419], [-2.007, 10.033, 1.419], [-6.02, 6.02, 1.419], [2.007, 6.02, 1.419], [-2.007, 2.007, 1.419], [-2.007, 8.027, 2.838], [-6.02, 4.013, 2.838], [-6.02, 8.027, 2.838], [2.007, 8.027, 2.838], [-2.007, 4.013, 2.838], [0.0, 4.013, 4.257], [0.0, 8.027, 4.257], [-4.013, 4.013, 4.257], [-4.013, 8.027, 4.257], [0.0, 0.0, 4.257], [0.05, 6.021, 5.665], [-0.004, 10.033, 5.715], [-4.07, 6.018, 5.664], [-3.942, 10.037, 5.699], [-0.076, 2.003, 5.698], [-2.013, 6.016, 6.984], [2.08, 6.034, 7.087], [-6.101, 6.001, 7.086], [-2.062, 1.999, 7.227], [-1.96, 10.036, 7.23], [-6.026, 8.023, 8.48], [-2.06, 4.14, 8.574], [-1.965, 7.892, 8.572], [2.057, 7.942, 8.685], [-6.087, 4.093, 8.685], [-0.014, 10.038, 9.65], [0.008, 4.425, 9.903], [-4.035, 7.611, 9.903], [0.023, 7.172, 10.046], [-4.054, 4.865, 10.049], [4.004, 8.024, 10.298], [0.423, 2.33, 11.744], [-4.458, 9.707, 11.745], [-1.342, 8.328, 12.124], [-5.82, 3.414, 11.993], [1.779, 8.627, 11.977], [-2.7, 3.713, 12.13], [0.091, 5.427, 12.346], [-4.129, 6.614, 12.345], [4.005, 8.036, 14.254], [2.001, 4.018, 14.223], [-0.007, 10.033, 14.333], [-2.017, 6.028, 14.357], [-3.069, 9.095, 14.38], [-0.96, 2.962, 14.379], [-5.079, 4.938, 14.463], [1.058, 7.107, 14.456], [-4.044, 7.025, 16.503], [-2.994, 4.013, 16.534], [0.012, 5.031, 16.497], [0.997, 2.027, 16.552], [-2.031, 11.04, 16.564], [-1.034, 8.043, 16.529], [2.017, 9.049, 16.567], [3.0, 6.018, 16.553], [-3.019, 9.014, 18.752], [-2.008, 6.022, 18.729], [0.982, 7.022, 18.747], [1.992, 4.017, 18.756], [-5.011, 5.037, 18.754], [-0.012, 10.044, 18.709], [-1.004, 3.045, 18.769], [4.012, 8.042, 18.716], [-3.991, 7.006, 20.97], [-3.017, 4.048, 20.965], [-0.052, 5.038, 21.015], [0.982, 2.015, 20.973], [-2.004, 11.045, 20.903], [-1.026, 8.02, 20.938], [2.002, 9.079, 20.885], [3.015, 6.033, 20.899]]}, "structure_relaxed_in_r2scan": {"lattice_angstrom": [[4.013, 8.027, 0.0], [-8.027, 4.013, 0.0], [1.707, -1.961, 37.659]], "species": ["In", "In", "In", "In", "In", "In", "In", "In", "Mg", "Mg", "Mg", "Mg", "Mg", "Ge", "Mg", "Mg", "Ge", "Ge", "Ge", "Ge", "Mg", "Mg", "Ge", "Ge", "Ge", "Ge", "Ge", "Ge", "Ge", "Ge", "Ge", "Ge", "Ge", "Ge", "Ge", "Ge", "Ge", "Ge", "Ge", "Ge", "Ge", "Ge", "Ge", "Ge", "Ge", "Ge", "Ge", "Ge", "Ge", "Ge", "Ge", "Ge", "Ge", "Ge", "Ge", "Ge", "Ge", "Ge", "Ge", "Ge", "Ge", "Ge", "Ge", "Ge", "Ge", "Ge", "Ge", "Ge", "Ge", "Ge", "Ge", "Ge", "Ge", "Ge", "Ge", "Ge", "Ge", "Ge", "Ge", "Ge", "Ge", "Ge", "Ge", "Ge", "Ge", "Ge", "Ge", "Mg", "Ge", "Ge", "Ge", "Ge", "Ge", "Mg", "Mg", "Mg", "Mg", "Mg", "Mg", "Mg", "Mg", "In", "In", "In", "In", "In", "In", "In", "In", "Mg", "Mg", "Mg", "Mg", "Mg", "Mg", "Mg", "Mg", "In", "In", "In", "In", "In", "In", "In", "In", "Mg", "Mg", "Mg", "Mg", "Mg", "Mg", "Mg", "Mg"], "cartesian_positions_angstrom": [[0.314, 5.992, -14.411], [-5.754, 3.985, -14.342], [-1.7, 1.889, -14.405], [-0.676, 9.09, -14.335], [1.264, 2.93, -14.208], [3.357, 6.915, -14.227], [-3.805, 7.947, -14.11], [-2.816, 4.947, -14.046], [-0.973, 3.453, -12.012], [1.454, 8.07, -12.022], [2.063, 4.477, -11.622], [-4.312, 2.997, -11.832], [-7.356, 4.72, -11.929], [-0.44, 6.062, -11.82], [-1.934, 8.348, -11.808], [-2.813, 5.865, -10.324], [-5.507, 5.931, -10.199], [3.364, 6.592, -10.63], [-2.314, 2.142, -10.059], [-2.273, 10.264, -9.958], [0.185, 6.003, -9.273], [0.125, 2.079, -9.118], [-2.052, 8.035, -8.757], [-5.966, 8.134, -8.695], [2.111, 8.006, -8.749], [-2.002, 4.113, -8.504], [-5.872, 4.108, -8.47], [-0.006, 8.057, -7.221], [-3.986, 8.039, -7.194], [0.056, 3.951, -7.042], [0.033, 0.022, -7.099], [-3.929, 4.02, -7.001], [0.01, 10.005, -5.671], [-4.013, 6.073, -5.679], [-4.012, 10.008, -5.708], [-0.008, 1.977, -5.613], [0.002, 6.052, -5.709], [2.007, 6.02, -4.257], [-2.007, 2.007, -4.257], [-2.007, 6.02, -4.257], [-2.007, 10.033, -4.257], [-6.02, 6.02, -4.257], [2.007, 8.027, -2.838], [-2.007, 4.013, -2.838], [-2.007, 8.027, -2.838], [-6.02, 4.013, -2.838], [-6.02, 8.027, -2.838], [-4.013, 8.027, -1.419], [0.0, 0.0, -1.419], [0.0, 4.013, -1.419], [0.0, 8.027, -1.419], [-4.013, 4.013, -1.419], [-4.013, 10.033, 0.0], [0.0, 2.007, 0.0], [0.0, 6.02, 0.0], [0.0, 10.033, 0.0], [-4.013, 6.02, 0.0], [-2.007, 6.02, 1.419], [-2.007, 10.033, 1.419], [-6.02, 6.02, 1.419], [2.007, 6.02, 1.419], [-2.007, 2.007, 1.419], [-2.007, 8.027, 2.838], [-6.02, 4.013, 2.838], [-6.02, 8.027, 2.838], [2.007, 8.027, 2.838], [-2.007, 4.013, 2.838], [0.0, 4.013, 4.257], [0.0, 8.027, 4.257], [-4.013, 4.013, 4.257], [-4.013, 8.027, 4.257], [0.0, 0.0, 4.257], [0.048, 6.019, 5.655], [-0.002, 10.034, 5.689], [-4.063, 6.022, 5.654], [-3.969, 10.036, 5.678], [-0.051, 2.005, 5.677], [-2.008, 6.024, 6.962], [2.066, 6.034, 7.075], [-6.084, 6.013, 7.068], [-2.047, 2.001, 7.165], [-1.971, 10.045, 7.163], [-6.026, 8.027, 8.466], [-2.068, 4.129, 8.508], [-1.951, 7.921, 8.509], [2.053, 7.968, 8.633], [-6.08, 4.082, 8.621], [-0.004, 10.028, 9.62], [-0.02, 4.432, 9.845], [-4.004, 7.611, 9.835], [0.027, 7.131, 9.968], [-4.054, 4.896, 9.961], [4.012, 8.03, 10.21], [0.385, 2.303, 11.706], [-4.451, 9.737, 11.688], [-1.4, 8.359, 11.985], [-5.816, 3.452, 11.906], [1.763, 8.572, 11.894], [-2.66, 3.666, 11.997], [0.135, 5.44, 12.268], [-4.178, 6.596, 12.255], [3.998, 8.057, 14.18], [2.004, 4.013, 14.172], [-0.004, 10.031, 14.284], [-2.026, 6.051, 14.267], [-3.073, 9.094, 14.347], [-0.966, 3.012, 14.358], [-5.051, 4.923, 14.435], [1.031, 7.111, 14.439], [-4.03, 7.034, 16.547], [-2.986, 4.026, 16.604], [0.017, 5.023, 16.558], [1.008, 2.02, 16.58], [-2.018, 11.029, 16.588], [-1.02, 8.031, 16.585], [2.019, 9.062, 16.597], [2.998, 6.033, 16.578], [-3.02, 8.998, 18.877], [-1.98, 6.023, 18.888], [1.015, 7.043, 18.892], [1.974, 4.016, 18.866], [-4.991, 5.039, 18.891], [-0.006, 10.041, 18.846], [-1.008, 3.019, 18.924], [4.036, 8.033, 18.813], [-3.984, 6.983, 21.203], [-3.027, 4.019, 21.235], [-0.068, 5.029, 21.271], [0.983, 2.012, 21.204], [-2.018, 11.033, 21.128], [-1.03, 8.01, 21.18], [1.988, 9.061, 21.15], [2.998, 6.018, 21.109]]}}, {"contact_face": "(110)", "contact_strains_percent": [2.2, -1.3], "area_angstrom2": 80.5, "formula": "Ge75In24Mg26", "electron_barrier_eV": 0.41, "hole_barrier_eV": 0.24, "interface_energy_J_per_m2": 0.62, "k_mesh": [4, 4, 1], "largest_force_eV_per_angstrom": 0.066, "relaxation_settled": true, "thickest_mixed_layer_angstrom": 0.5, "contact_atoms": 50, "contact_atoms_over_3.6_angstrom_from_the_semiconductors": 32, "structure_from_the_learned_potential": {"lattice_angstrom": [[4.013, 8.027, 0.0], [-8.027, 4.013, 0.0], [-1.021, 0.334, 35.833]], "species": ["Mg", "Mg", "In", "Mg", "In", "In", "In", "Mg", "In", "In", "Mg", "In", "Mg", "In", "Mg", "Mg", "Ge", "Ge", "Ge", "Ge", "Ge", "Mg", "Ge", "Ge", "Ge", "Ge", "Ge", "Ge", "Ge", "Ge", "Ge", "Ge", "Ge", "Ge", "Ge", "Ge", "Ge", "Ge", "Ge", "Ge", "Ge", "Ge", "Ge", "Ge", "Ge", "Ge", "Ge", "Ge", "Ge", "Ge", "Ge", "Ge", "Ge", "Ge", "Ge", "Ge", "Ge", "Ge", "Ge", "Ge", "Ge", "Ge", "Ge", "Ge", "Ge", "Ge", "Ge", "Ge", "Ge", "Ge", "Ge", "Ge", "Ge", "Ge", "Ge", "Ge", "Ge", "Ge", "Ge", "Ge", "Ge", "Ge", "Ge", "Ge", "Ge", "Ge", "Ge", "Mg", "Ge", "Ge", "Ge", "Ge", "Ge", "Mg", "In", "Mg", "Mg", "Mg", "In", "In", "In", "In", "Mg", "Mg", "In", "Mg", "Mg", "In", "In", "In", "In", "In", "In", "Mg", "Mg", "Mg", "Mg", "In", "In", "In", "In", "Mg", "Mg", "Mg", "Mg"], "cartesian_positions_angstrom": [[-0.122, 9.824, -14.624], [-2.141, 5.806, -14.587], [-1.16, 2.783, -14.572], [3.838, 7.768, -14.562], [-3.134, 8.739, -14.511], [0.894, 6.727, -14.513], [-5.18, 4.825, -14.485], [-6.106, 7.773, -14.457], [-3.136, 3.767, -12.451], [-1.021, 7.93, -12.401], [-2.28, 10.828, -12.373], [0.813, 1.822, -12.385], [1.958, 8.752, -12.293], [2.871, 5.712, -12.283], [-0.18, 4.806, -12.281], [-3.797, 6.705, -11.919], [-1.48, 6.048, -10.059], [-2.968, 2.088, -10.092], [-5.658, 6.021, -10.048], [1.279, 5.981, -10.009], [-1.493, 10.023, -9.968], [-0.307, 1.971, -9.582], [1.855, 8.018, -8.647], [-2.052, 4.046, -8.614], [1.947, 4.019, -8.602], [-5.917, 4.016, -8.56], [-1.909, 8.028, -8.553], [3.994, 8.008, -7.222], [-4.009, 8.059, -7.207], [-0.031, 3.933, -7.108], [-3.979, 4.084, -7.056], [0.007, 8.032, -7.024], [0.01, 10.069, -5.662], [-4.009, 6.098, -5.684], [-4.014, 10.034, -5.726], [-0.009, 1.942, -5.686], [-0.003, 5.978, -5.678], [2.007, 6.02, -4.257], [-2.007, 2.007, -4.257], [-2.007, 6.02, -4.257], [-2.007, 10.033, -4.257], [-6.02, 6.02, -4.257], [2.007, 8.027, -2.838], [-2.007, 4.013, -2.838], [-2.007, 8.027, -2.838], [-6.02, 4.013, -2.838], [-6.02, 8.027, -2.838], [-4.013, 8.027, -1.419], [0.0, 0.0, -1.419], [0.0, 4.013, -1.419], [0.0, 8.027, -1.419], [-4.013, 4.013, -1.419], [-4.013, 10.033, 0.0], [0.0, 2.007, 0.0], [0.0, 6.02, 0.0], [0.0, 10.033, 0.0], [-4.013, 6.02, 0.0], [-2.007, 6.02, 1.419], [-2.007, 10.033, 1.419], [-6.02, 6.02, 1.419], [2.007, 6.02, 1.419], [-2.007, 2.007, 1.419], [-2.007, 8.027, 2.838], [-6.02, 4.013, 2.838], [-6.02, 8.027, 2.838], [2.007, 8.027, 2.838], [-2.007, 4.013, 2.838], [0.0, 4.013, 4.257], [0.0, 8.027, 4.257], [-4.013, 4.013, 4.257], [-4.013, 8.027, 4.257], [0.0, 0.0, 4.257], [-0.0, 6.019, 5.73], [-0.046, 10.038, 5.673], [-3.941, 6.015, 5.684], [-4.087, 10.043, 5.686], [0.027, 1.998, 5.665], [-2.015, 2.008, 7.025], [-5.957, 5.987, 7.056], [-2.091, 10.065, 7.092], [-1.98, 6.012, 7.204], [1.984, 6.033, 7.233], [-2.02, 3.919, 8.563], [-2.009, 8.089, 8.578], [-6.007, 4.051, 8.603], [-6.022, 7.914, 8.574], [1.974, 8.183, 8.645], [-4.056, 10.324, 9.592], [-0.022, 3.48, 9.973], [-0.068, 8.736, 10.006], [0.045, 0.945, 10.068], [-3.995, 7.642, 10.038], [-4.016, 3.502, 10.053], [-3.286, 5.756, 11.89], [-0.281, 7.062, 12.24], [-1.122, 10.174, 12.282], [2.797, 8.048, 12.318], [0.852, 4.179, 12.383], [-4.14, 9.174, 12.384], [-6.216, 5.08, 12.423], [-2.084, 2.991, 12.434], [-2.161, 8.103, 14.443], [-5.085, 7.101, 14.486], [-1.248, 5.146, 14.503], [1.812, 6.125, 14.512], [-3.157, 11.105, 14.57], [0.802, 9.071, 14.562], [-4.157, 4.068, 14.564], [-0.122, 2.073, 14.593], [-4.174, 9.111, 16.764], [-0.178, 7.091, 16.795], [-6.154, 5.105, 16.78], [-2.161, 3.084, 16.775], [-3.156, 6.124, 16.796], [0.85, 4.099, 16.748], [-1.176, 10.093, 16.794], [2.85, 8.105, 16.796], [-2.153, 8.115, 19.044], [1.849, 6.083, 19.045], [-4.18, 4.119, 19.028], [-0.156, 2.095, 19.064], [-1.132, 5.084, 19.05], [-5.192, 7.124, 19.037], [0.854, 9.101, 19.026], [-3.184, 11.143, 19.045]]}, "structure_relaxed_in_r2scan": {"lattice_angstrom": [[4.013, 8.027, 0.0], [-8.027, 4.013, 0.0], [-0.96, 0.259, 36.006]], "species": ["Mg", "Mg", "In", "Mg", "In", "In", "In", "Mg", "In", "In", "Mg", "In", "Mg", "In", "Mg", "Mg", "Ge", "Ge", "Ge", "Ge", "Ge", "Mg", "Ge", "Ge", "Ge", "Ge", "Ge", "Ge", "Ge", "Ge", "Ge", "Ge", "Ge", "Ge", "Ge", "Ge", "Ge", "Ge", "Ge", "Ge", "Ge", "Ge", "Ge", "Ge", "Ge", "Ge", "Ge", "Ge", "Ge", "Ge", "Ge", "Ge", "Ge", "Ge", "Ge", "Ge", "Ge", "Ge", "Ge", "Ge", "Ge", "Ge", "Ge", "Ge", "Ge", "Ge", "Ge", "Ge", "Ge", "Ge", "Ge", "Ge", "Ge", "Ge", "Ge", "Ge", "Ge", "Ge", "Ge", "Ge", "Ge", "Ge", "Ge", "Ge", "Ge", "Ge", "Ge", "Mg", "Ge", "Ge", "Ge", "Ge", "Ge", "Mg", "In", "Mg", "Mg", "Mg", "In", "In", "In", "In", "Mg", "Mg", "In", "Mg", "Mg", "In", "In", "In", "In", "In", "In", "Mg", "Mg", "Mg", "Mg", "In", "In", "In", "In", "Mg", "Mg", "Mg", "Mg"], "cartesian_positions_angstrom": [[-0.157, 9.825, -14.623], [-2.166, 5.843, -14.589], [-1.196, 2.778, -14.594], [3.82, 7.76, -14.54], [-3.139, 8.797, -14.491], [0.893, 6.74, -14.495], [-5.202, 4.858, -14.488], [-6.109, 7.807, -14.463], [-3.145, 3.767, -12.433], [-1.048, 7.91, -12.373], [-2.246, 10.841, -12.336], [0.806, 1.841, -12.378], [1.921, 8.767, -12.283], [2.875, 5.727, -12.254], [-0.203, 4.828, -12.267], [-3.826, 6.728, -11.949], [-1.427, 6.03, -10.014], [-2.918, 2.078, -10.039], [-5.64, 5.997, -10.054], [1.28, 5.989, -9.972], [-1.451, 10.006, -9.933], [-0.261, 1.975, -9.506], [1.858, 8.011, -8.596], [-2.06, 4.05, -8.577], [1.964, 4.013, -8.599], [-5.93, 4.002, -8.556], [-1.915, 8.013, -8.544], [4.004, 7.991, -7.182], [-4.01, 8.039, -7.191], [-0.015, 3.939, -7.097], [-3.998, 4.071, -7.042], [-0.01, 8.03, -7.011], [0.009, 10.063, -5.654], [-4.012, 6.081, -5.675], [-4.011, 10.011, -5.713], [-0.008, 1.949, -5.68], [-0.004, 5.982, -5.674], [2.007, 6.02, -4.257], [-2.007, 2.007, -4.257], [-2.007, 6.02, -4.257], [-2.007, 10.033, -4.257], [-6.02, 6.02, -4.257], [2.007, 8.027, -2.838], [-2.007, 4.013, -2.838], [-2.007, 8.027, -2.838], [-6.02, 4.013, -2.838], [-6.02, 8.027, -2.838], [-4.013, 8.027, -1.419], [0.0, 0.0, -1.419], [0.0, 4.013, -1.419], [0.0, 8.027, -1.419], [-4.013, 4.013, -1.419], [-4.013, 10.033, 0.0], [0.0, 2.007, 0.0], [0.0, 6.02, 0.0], [0.0, 10.033, 0.0], [-4.013, 6.02, 0.0], [-2.007, 6.02, 1.419], [-2.007, 10.033, 1.419], [-6.02, 6.02, 1.419], [2.007, 6.02, 1.419], [-2.007, 2.007, 1.419], [-2.007, 8.027, 2.838], [-6.02, 4.013, 2.838], [-6.02, 8.027, 2.838], [2.007, 8.027, 2.838], [-2.007, 4.013, 2.838], [0.0, 4.013, 4.257], [0.0, 8.027, 4.257], [-4.013, 4.013, 4.257], [-4.013, 8.027, 4.257], [0.0, 0.0, 4.257], [-0.02, 6.018, 5.714], [-0.039, 10.042, 5.666], [-3.96, 6.019, 5.674], [-4.077, 10.042, 5.676], [0.021, 2.001, 5.657], [-2.015, 2.04, 7.015], [-5.972, 6.008, 7.046], [-2.082, 10.059, 7.077], [-1.999, 6.019, 7.182], [1.972, 6.039, 7.192], [-2.038, 3.943, 8.562], [-2.009, 8.085, 8.564], [-5.999, 4.061, 8.571], [-6.034, 7.94, 8.564], [1.973, 8.198, 8.596], [-4.067, 10.276, 9.494], [-0.038, 3.446, 9.93], [-0.056, 8.727, 9.97], [0.049, 0.918, 10.008], [-4.006, 7.606, 10.016], [-4.036, 3.485, 10.036], [-3.259, 5.791, 11.895], [-0.262, 7.057, 12.191], [-1.103, 10.176, 12.242], [2.782, 8.03, 12.25], [0.88, 4.185, 12.314], [-4.128, 9.201, 12.333], [-6.202, 5.097, 12.349], [-2.062, 2.994, 12.382], [-2.149, 8.105, 14.356], [-5.068, 7.124, 14.459], [-1.22, 5.161, 14.452], [1.795, 6.133, 14.464], [-3.158, 11.09, 14.526], [0.808, 9.06, 14.52], [-4.135, 4.092, 14.556], [-0.109, 2.078, 14.548], [-4.182, 9.094, 16.847], [-0.142, 7.082, 16.91], [-6.133, 5.085, 16.805], [-2.161, 3.076, 16.838], [-3.139, 6.113, 16.829], [0.853, 4.058, 16.793], [-1.177, 10.081, 16.811], [2.879, 8.116, 16.81], [-2.186, 8.13, 19.053], [1.88, 6.078, 19.036], [-4.168, 4.09, 19.118], [-0.115, 2.063, 19.135], [-1.112, 5.071, 19.132], [-5.17, 7.107, 19.119], [0.862, 9.077, 19.111], [-3.17, 11.124, 19.115]]}}, {"contact_face": "(100)", "contact_strains_percent": [2.2, -6.9], "area_angstrom2": 80.5, "formula": "Ge76In24Mg30", "electron_barrier_eV": 0.58, "hole_barrier_eV": 0.08, "interface_energy_J_per_m2": 0.52, "k_mesh": [4, 4, 1], "largest_force_eV_per_angstrom": 0.08, "relaxation_settled": true, "thickest_mixed_layer_angstrom": 0.8, "contact_atoms": 54, "contact_atoms_over_3.6_angstrom_from_the_semiconductors": 35, "structure_from_the_learned_potential": {"lattice_angstrom": [[4.013, 8.027, 0.0], [-8.027, 4.013, 0.0], [-1.486, -2.446, 36.52]], "species": ["Mg", "Mg", "Mg", "Mg", "Mg", "Mg", "In", "In", "In", "In", "In", "In", "Mg", "Mg", "Mg", "Mg", "Mg", "Ge", "Ge", "Ge", "Mg", "Ge", "Ge", "Ge", "Ge", "Ge", "Ge", "Ge", "Ge", "Ge", "Ge", "Ge", "Ge", "Ge", "Ge", "Ge", "Ge", "Ge", "Ge", "Ge", "Ge", "Ge", "Ge", "Ge", "Ge", "Ge", "Ge", "Ge", "Ge", "Ge", "Ge", "Ge", "Ge", "Ge", "Ge", "Ge", "Ge", "Ge", "Ge", "Ge", "Ge", "Ge", "Ge", "Ge", "Ge", "Ge", "Ge", "Ge", "Ge", "Ge", "Ge", "Ge", "Ge", "Ge", "Ge", "Ge", "Ge", "Ge", "Ge", "Ge", "Ge", "Ge", "Ge", "Ge", "Ge", "Ge", "Ge", "Ge", "Ge", "Ge", "Ge", "Mg", "Ge", "Mg", "Ge", "Ge", "Mg", "Mg", "Mg", "Mg", "In", "In", "In", "In", "In", "In", "Mg", "Mg", "Mg", "Mg", "Mg", "Mg", "In", "In", "In", "In", "In", "In", "Mg", "Mg", "Mg", "Mg", "Mg", "Mg", "In", "In", "In", "In", "In", "In"], "cartesian_positions_angstrom": [[2.974, 7.806, -15.762], [0.222, 9.102, -15.646], [-1.736, 5.122, -15.643], [0.941, 3.773, -15.626], [-4.407, 6.466, -15.496], [-2.327, 10.624, -15.419], [-1.5, 2.351, -14.28], [-2.033, 7.812, -14.127], [-4.623, 9.26, -14.157], [0.609, 6.438, -14.12], [-6.715, 5.266, -13.921], [-4.063, 3.864, -13.724], [2.972, 7.888, -12.485], [-1.422, 4.648, -12.448], [-0.101, 9.208, -12.048], [1.532, 4.298, -12.053], [-3.835, 6.875, -11.892], [-0.016, 2.213, -11.484], [-4.104, 9.677, -11.339], [0.161, 6.581, -11.25], [-4.081, 3.981, -10.725], [-2.129, 1.999, -10.154], [-1.958, 9.978, -10.155], [-5.919, 6.058, -10.128], [-2.013, 6.05, -10.049], [2.063, 6.035, -9.769], [-6.076, 4.002, -8.63], [-1.95, 4.001, -8.591], [-2.0, 8.059, -8.57], [2.03, 8.138, -8.503], [-6.023, 7.949, -8.484], [-4.022, 4.014, -7.174], [-0.003, 8.04, -7.116], [-3.992, 8.022, -7.104], [0.013, 0.024, -7.092], [0.001, 3.995, -7.078], [-0.004, 10.048, -5.696], [-4.01, 6.009, -5.695], [-4.011, 10.034, -5.685], [0.003, 2.007, -5.656], [0.001, 6.029, -5.685], [2.007, 6.02, -4.257], [-2.007, 2.007, -4.257], [-2.007, 6.02, -4.257], [-2.007, 10.033, -4.257], [-6.02, 6.02, -4.257], [2.007, 8.027, -2.838], [-2.007, 4.013, -2.838], [-2.007, 8.027, -2.838], [-6.02, 4.013, -2.838], [-6.02, 8.027, -2.838], [-4.013, 8.027, -1.419], [0.0, 0.0, -1.419], [0.0, 4.013, -1.419], [-0.0, 8.027, -1.419], [-4.013, 4.013, -1.419], [-4.013, 10.033, 0.0], [0.0, 2.007, 0.0], [-0.0, 6.02, 0.0], [0.0, 10.033, 0.0], [-4.013, 6.02, 0.0], [-2.007, 6.02, 1.419], [-2.007, 10.033, 1.419], [-6.02, 6.02, 1.419], [2.007, 6.02, 1.419], [-2.007, 2.007, 1.419], [-2.007, 8.027, 2.838], [-6.02, 4.013, 2.838], [-6.02, 8.027, 2.838], [2.007, 8.027, 2.838], [-2.007, 4.013, 2.838], [0.0, 4.013, 4.257], [-0.0, 8.027, 4.257], [-4.013, 4.013, 4.257], [-4.013, 8.027, 4.257], [0.0, 0.0, 4.257], [-0.017, 6.036, 5.733], [-0.061, 10.008, 5.714], [-4.008, 6.004, 5.653], [-4.013, 10.049, 5.649], [-0.004, 2.014, 5.682], [-2.031, 1.951, 7.082], [2.057, 5.98, 7.094], [-5.989, 6.112, 7.091], [-2.067, 6.012, 7.166], [-2.09, 10.003, 7.19], [2.183, 7.962, 8.528], [-1.84, 3.924, 8.547], [-5.987, 4.12, 8.543], [-2.883, 7.971, 8.637], [-5.492, 8.089, 8.59], [0.387, 2.996, 9.917], [-3.929, 4.069, 9.949], [-1.421, 9.788, 10.138], [0.086, 0.334, 10.04], [0.356, 7.773, 10.156], [-1.608, 5.974, 10.317], [-2.392, 2.076, 10.964], [1.554, 5.521, 11.062], [-3.846, 7.978, 11.253], [-4.041, 10.874, 12.334], [-3.654, 5.175, 12.476], [-0.787, 4.022, 12.647], [-6.151, 6.728, 12.792], [1.109, 7.946, 12.871], [-1.617, 9.286, 13.016], [-0.534, 1.297, 14.16], [-3.202, 2.685, 14.247], [-1.285, 6.569, 14.172], [-5.904, 3.994, 14.302], [1.516, 5.377, 14.323], [-3.89, 7.995, 14.529], [-1.553, 9.362, 16.07], [-3.558, 5.319, 16.001], [-4.226, 10.69, 16.024], [-6.237, 6.644, 15.961], [1.112, 8.022, 15.987], [-0.873, 3.982, 15.87], [-3.875, 8.031, 17.765], [-5.898, 3.984, 17.65], [1.454, 5.315, 17.542], [-0.548, 1.334, 17.528], [-1.222, 6.67, 17.557], [-3.221, 2.679, 17.59], [-1.542, 9.383, 19.401], [-3.56, 5.343, 19.257], [-4.222, 10.73, 19.221], [-6.236, 6.65, 19.178], [1.11, 8.024, 19.153], [-0.876, 3.986, 19.153]]}, "structure_relaxed_in_r2scan": {"lattice_angstrom": [[4.013, 8.027, 0.0], [-8.027, 4.013, 0.0], [-1.549, -2.388, 36.656]], "species": ["Mg", "Mg", "Mg", "Mg", "Mg", "Mg", "In", "In", "In", "In", "In", "In", "Mg", "Mg", "Mg", "Mg", "Mg", "Ge", "Ge", "Ge", "Mg", "Ge", "Ge", "Ge", "Ge", "Ge", "Ge", "Ge", "Ge", "Ge", "Ge", "Ge", "Ge", "Ge", "Ge", "Ge", "Ge", "Ge", "Ge", "Ge", "Ge", "Ge", "Ge", "Ge", "Ge", "Ge", "Ge", "Ge", "Ge", "Ge", "Ge", "Ge", "Ge", "Ge", "Ge", "Ge", "Ge", "Ge", "Ge", "Ge", "Ge", "Ge", "Ge", "Ge", "Ge", "Ge", "Ge", "Ge", "Ge", "Ge", "Ge", "Ge", "Ge", "Ge", "Ge", "Ge", "Ge", "Ge", "Ge", "Ge", "Ge", "Ge", "Ge", "Ge", "Ge", "Ge", "Ge", "Ge", "Ge", "Ge", "Ge", "Mg", "Ge", "Mg", "Ge", "Ge", "Mg", "Mg", "Mg", "Mg", "In", "In", "In", "In", "In", "In", "Mg", "Mg", "Mg", "Mg", "Mg", "Mg", "In", "In", "In", "In", "In", "In", "Mg", "Mg", "Mg", "Mg", "Mg", "Mg", "In", "In", "In", "In", "In", "In"], "cartesian_positions_angstrom": [[3.026, 7.776, -15.78], [0.265, 9.056, -15.57], [-1.686, 5.099, -15.624], [0.968, 3.715, -15.668], [-4.373, 6.44, -15.466], [-2.271, 10.62, -15.323], [-1.442, 2.342, -14.225], [-1.996, 7.781, -14.064], [-4.612, 9.214, -14.162], [0.656, 6.405, -14.146], [-6.672, 5.255, -13.9], [-4.035, 3.879, -13.695], [2.958, 7.849, -12.49], [-1.477, 4.705, -12.435], [-0.094, 9.261, -12.015], [1.497, 4.268, -12.033], [-3.856, 6.818, -11.859], [-0.064, 2.17, -11.471], [-4.1, 9.633, -11.342], [0.124, 6.609, -11.267], [-4.106, 3.989, -10.682], [-2.143, 2.022, -10.089], [-1.969, 9.983, -10.12], [-5.948, 6.05, -10.097], [-2.024, 6.036, -9.989], [2.038, 6.034, -9.8], [-6.107, 4.001, -8.582], [-1.959, 3.994, -8.528], [-2.011, 8.062, -8.548], [2.016, 8.125, -8.504], [-6.038, 7.955, -8.484], [-4.037, 4.022, -7.15], [-0.008, 8.036, -7.112], [-4.006, 8.027, -7.104], [-0.019, 0.022, -7.07], [0.005, 3.997, -7.058], [-0.006, 10.044, -5.694], [-4.015, 6.017, -5.691], [-4.014, 10.032, -5.68], [0.002, 2.007, -5.648], [0.001, 6.03, -5.68], [2.007, 6.02, -4.257], [-2.007, 2.007, -4.257], [-2.007, 6.02, -4.257], [-2.007, 10.033, -4.257], [-6.02, 6.02, -4.257], [2.007, 8.027, -2.838], [-2.007, 4.013, -2.838], [-2.007, 8.027, -2.838], [-6.02, 4.013, -2.838], [-6.02, 8.027, -2.838], [-4.013, 8.027, -1.419], [0.0, 0.0, -1.419], [0.0, 4.013, -1.419], [0.0, 8.027, -1.419], [-4.013, 4.013, -1.419], [-4.013, 10.033, 0.0], [0.0, 2.007, 0.0], [0.0, 6.02, 0.0], [0.0, 10.033, 0.0], [-4.013, 6.02, 0.0], [-2.007, 6.02, 1.419], [-2.007, 10.033, 1.419], [-6.02, 6.02, 1.419], [2.007, 6.02, 1.419], [-2.007, 2.007, 1.419], [-2.007, 8.027, 2.838], [-6.02, 4.013, 2.838], [-6.02, 8.027, 2.838], [2.007, 8.027, 2.838], [-2.007, 4.013, 2.838], [0.0, 4.013, 4.257], [0.0, 8.027, 4.257], [-4.013, 4.013, 4.257], [-4.013, 8.027, 4.257], [0.0, 0.0, 4.257], [-0.018, 6.044, 5.714], [-0.047, 10.005, 5.707], [-4.011, 6.009, 5.642], [-4.016, 10.05, 5.638], [-0.014, 2.013, 5.673], [-2.027, 1.952, 7.085], [2.049, 6.0, 7.064], [-5.996, 6.097, 7.061], [-2.066, 6.028, 7.132], [-2.084, 10.016, 7.161], [2.228, 7.964, 8.522], [-1.848, 3.946, 8.512], [-5.95, 4.125, 8.532], [-2.882, 7.988, 8.579], [-5.455, 8.09, 8.513], [0.415, 3.018, 9.83], [-3.908, 4.056, 9.965], [-1.422, 9.768, 10.163], [0.135, 0.321, 10.047], [0.416, 7.797, 10.179], [-1.543, 5.999, 10.284], [-2.295, 2.056, 10.91], [1.565, 5.496, 11.033], [-3.854, 7.972, 11.195], [-4.061, 10.834, 12.326], [-3.602, 5.237, 12.464], [-0.765, 4.004, 12.565], [-6.173, 6.679, 12.715], [1.133, 7.939, 12.872], [-1.602, 9.267, 13.046], [-0.522, 1.309, 14.147], [-3.167, 2.704, 14.205], [-1.288, 6.527, 14.141], [-5.892, 3.999, 14.244], [1.506, 5.345, 14.327], [-3.899, 7.975, 14.5], [-1.565, 9.334, 16.134], [-3.562, 5.322, 16.041], [-4.242, 10.667, 16.025], [-6.232, 6.625, 16.007], [1.102, 8.006, 16.063], [-0.892, 3.955, 15.874], [-3.886, 8.04, 17.884], [-5.916, 3.964, 17.709], [1.431, 5.292, 17.611], [-0.556, 1.322, 17.566], [-1.24, 6.65, 17.65], [-3.231, 2.667, 17.685], [-1.545, 9.408, 19.593], [-3.586, 5.368, 19.394], [-4.244, 10.729, 19.286], [-6.272, 6.631, 19.259], [1.077, 8.008, 19.273], [-0.897, 3.994, 19.213]]}}, {"contact_face": "(001)", "contact_strains_percent": [-6.9, -6.9], "area_angstrom2": 80.5, "formula": "Ge85In27Mg36", "electron_barrier_eV": 0.39, "hole_barrier_eV": 0.26, "interface_energy_J_per_m2": 0.43, "k_mesh": [4, 4, 1], "largest_force_eV_per_angstrom": 0.099, "relaxation_settled": true, "thickest_mixed_layer_angstrom": 2.1, "contact_atoms": 63, "contact_atoms_over_3.6_angstrom_from_the_semiconductors": 43, "structure_from_the_learned_potential": {"lattice_angstrom": [[4.013, 8.027, 0.0], [-8.027, 4.013, 0.0], [-3.93, 1.605, 40.848]], "species": ["In", "In", "In", "In", "In", "In", "In", "In", "In", "Mg", "Mg", "Mg", "Mg", "Mg", "Mg", "Mg", "Ge", "Ge", "Ge", "Ge", "Ge", "Mg", "Mg", "Ge", "Ge", "Ge", "Ge", "Ge", "Ge", "Ge", "Ge", "Ge", "Ge", "Ge", "Ge", "Ge", "Ge", "Ge", "Ge", "Ge", "Ge", "Ge", "Ge", "Ge", "Ge", "Ge", "Ge", "Ge", "Ge", "Ge", "Ge", "Ge", "Ge", "Ge", "Ge", "Ge", "Ge", "Ge", "Ge", "Ge", "Ge", "Ge", "Ge", "Ge", "Ge", "Ge", "Ge", "Ge", "Ge", "Ge", "Ge", "Ge", "Ge", "Ge", "Ge", "Ge", "Ge", "Ge", "Ge", "Ge", "Ge", "Ge", "Ge", "Ge", "Ge", "Ge", "Ge", "Ge", "Ge", "Ge", "Ge", "Ge", "Ge", "Ge", "Ge", "Ge", "Ge", "Ge", "Mg", "Mg", "Ge", "Ge", "Ge", "Ge", "Ge", "Mg", "Mg", "Mg", "Mg", "Mg", "Mg", "Mg", "In", "In", "In", "In", "In", "In", "In", "In", "In", "Mg", "Mg", "Mg", "Mg", "Mg", "Mg", "Mg", "Mg", "Mg", "In", "In", "In", "In", "In", "In", "In", "In", "In", "Mg", "Mg", "Mg", "Mg", "Mg", "Mg", "Mg", "Mg", "Mg"], "cartesian_positions_angstrom": [[0.072, 8.481, -15.925], [0.176, 1.658, -15.892], [-3.773, 7.069, -15.83], [-2.608, 9.807, -15.857], [-2.541, 3.072, -15.82], [1.59, 4.369, -15.815], [-1.111, 5.77, -15.83], [2.737, 7.108, -15.702], [-5.185, 4.37, -15.554], [-0.475, 3.539, -13.723], [-5.7, 6.516, -13.524], [1.666, 9.043, -13.496], [-1.748, 8.602, -13.354], [-3.455, 11.567, -13.268], [-3.456, 4.436, -12.995], [1.754, 5.837, -13.116], [-1.123, 6.008, -13.005], [0.039, 1.799, -11.648], [-4.014, 2.149, -11.582], [-3.913, 9.32, -11.522], [-4.072, 6.671, -11.372], [0.097, 7.509, -11.045], [-0.062, 4.434, -10.898], [-1.983, 1.969, -10.086], [2.103, 5.921, -10.098], [-1.98, 9.998, -10.03], [-2.05, 6.107, -10.017], [-6.067, 6.087, -9.992], [-6.026, 4.027, -8.619], [-2.032, 4.017, -8.596], [2.077, 7.974, -8.608], [-1.948, 8.048, -8.484], [1.96, 4.033, -8.481], [-4.037, 4.001, -7.149], [-7.992, 4.017, -7.132], [0.079, 8.016, -7.11], [-4.005, 8.034, -7.101], [-0.056, 4.042, -7.087], [0.012, 10.033, -5.69], [-4.012, 6.01, -5.694], [-4.012, 10.044, -5.683], [-0.006, 2.01, -5.688], [-0.002, 6.034, -5.661], [2.007, 6.02, -4.257], [-2.007, 2.007, -4.257], [-2.007, 6.02, -4.257], [-2.007, 10.033, -4.257], [-6.02, 6.02, -4.257], [2.007, 8.027, -2.838], [-2.007, 4.013, -2.838], [-2.007, 8.027, -2.838], [-6.02, 4.013, -2.838], [-6.02, 8.027, -2.838], [-4.013, 8.027, -1.419], [0.0, 0.0, -1.419], [0.0, 4.013, -1.419], [0.0, 8.027, -1.419], [-4.013, 4.013, -1.419], [-4.013, 10.033, 0.0], [0.0, 2.007, 0.0], [0.0, 6.02, 0.0], [0.0, 10.033, 0.0], [-4.013, 6.02, 0.0], [-2.007, 6.02, 1.419], [-2.007, 10.033, 1.419], [-6.02, 6.02, 1.419], [2.007, 6.02, 1.419], [-2.007, 2.007, 1.419], [-2.007, 8.027, 2.838], [-6.02, 4.013, 2.838], [-6.02, 8.027, 2.838], [2.007, 8.027, 2.838], [-2.007, 4.013, 2.838], [0.0, 4.013, 4.257], [0.0, 8.027, 4.257], [-4.013, 4.013, 4.257], [-4.013, 8.027, 4.257], [0.0, 0.0, 4.257], [0.005, 6.021, 5.677], [-0.005, 10.031, 5.686], [-4.023, 6.02, 5.67], [-4.01, 10.029, 5.688], [-0.019, 2.009, 5.689], [-2.016, 6.001, 7.082], [-6.025, 6.039, 7.099], [2.005, 6.007, 7.105], [-2.027, 1.994, 7.128], [-2.003, 10.03, 7.136], [-2.066, 4.021, 8.532], [-2.005, 7.973, 8.559], [-6.044, 4.058, 8.56], [1.99, 7.991, 8.556], [-6.008, 8.03, 8.549], [-0.027, 3.937, 9.921], [0.042, 7.88, 10.066], [-4.041, 4.07, 10.039], [-0.047, 0.025, 10.061], [-4.037, 8.084, 10.05], [-1.613, 9.95, 10.58], [-2.862, 2.019, 11.319], [0.136, 5.826, 11.45], [-4.151, 6.059, 11.472], [-0.209, 2.057, 11.512], [-3.966, 10.119, 11.69], [-2.025, 5.899, 12.718], [-0.107, 7.981, 13.162], [-6.13, 6.185, 13.186], [1.94, 5.472, 13.407], [-1.541, 3.47, 13.637], [-5.506, 2.798, 13.514], [-3.218, 8.162, 13.524], [3.416, 8.23, 13.568], [-2.38, 5.971, 15.624], [1.488, 7.356, 15.743], [-6.387, 4.678, 15.762], [-5.062, 7.365, 15.778], [0.266, 4.607, 15.867], [-1.15, 8.739, 15.893], [-3.809, 10.091, 15.849], [-3.706, 3.318, 15.879], [-1.064, 1.926, 16.025], [3.587, 8.007, 18.156], [-1.752, 10.736, 18.124], [0.892, 9.333, 18.167], [2.226, 5.353, 18.089], [-3.111, 8.053, 18.121], [-0.469, 6.663, 18.087], [0.962, 2.646, 18.149], [-4.38, 5.357, 18.092], [-1.74, 3.973, 18.164], [-1.091, 1.988, 20.496], [-6.424, 4.68, 20.418], [-3.763, 3.334, 20.451], [1.566, 7.338, 20.396], [-3.77, 10.035, 20.419], [-1.105, 8.69, 20.459], [0.249, 4.659, 20.428], [-5.092, 7.356, 20.44], [-2.424, 6.003, 20.413], [3.553, 8.069, 22.744], [-1.791, 10.723, 22.737], [0.87, 9.338, 22.755], [2.247, 5.369, 22.697], [-3.09, 8.036, 22.744], [-0.439, 6.66, 22.72], [0.951, 2.668, 22.766], [-4.395, 5.34, 22.755], [-1.723, 3.949, 22.782]]}, "structure_relaxed_in_r2scan": {"lattice_angstrom": [[4.013, 8.027, 0.0], [-8.027, 4.013, 0.0], [-3.894, 1.63, 41.079]], "species": ["In", "In", "In", "In", "In", "In", "In", "In", "In", "Mg", "Mg", "Mg", "Mg", "Mg", "Mg", "Mg", "Ge", "Ge", "Ge", "Ge", "Ge", "Mg", "Mg", "Ge", "Ge", "Ge", "Ge", "Ge", "Ge", "Ge", "Ge", "Ge", "Ge", "Ge", "Ge", "Ge", "Ge", "Ge", "Ge", "Ge", "Ge", "Ge", "Ge", "Ge", "Ge", "Ge", "Ge", "Ge", "Ge", "Ge", "Ge", "Ge", "Ge", "Ge", "Ge", "Ge", "Ge", "Ge", "Ge", "Ge", "Ge", "Ge", "Ge", "Ge", "Ge", "Ge", "Ge", "Ge", "Ge", "Ge", "Ge", "Ge", "Ge", "Ge", "Ge", "Ge", "Ge", "Ge", "Ge", "Ge", "Ge", "Ge", "Ge", "Ge", "Ge", "Ge", "Ge", "Ge", "Ge", "Ge", "Ge", "Ge", "Ge", "Ge", "Ge", "Ge", "Ge", "Ge", "Mg", "Mg", "Ge", "Ge", "Ge", "Ge", "Ge", "Mg", "Mg", "Mg", "Mg", "Mg", "Mg", "Mg", "In", "In", "In", "In", "In", "In", "In", "In", "In", "Mg", "Mg", "Mg", "Mg", "Mg", "Mg", "Mg", "Mg", "Mg", "In", "In", "In", "In", "In", "In", "In", "In", "In", "Mg", "Mg", "Mg", "Mg", "Mg", "Mg", "Mg", "Mg", "Mg"], "cartesian_positions_angstrom": [[0.09, 8.433, -15.941], [0.175, 1.667, -15.877], [-3.783, 7.074, -15.887], [-2.589, 9.795, -15.856], [-2.55, 3.063, -15.834], [1.564, 4.387, -15.787], [-1.151, 5.752, -15.854], [2.767, 7.096, -15.709], [-5.178, 4.382, -15.598], [-0.487, 3.559, -13.686], [-5.706, 6.511, -13.529], [1.679, 9.055, -13.47], [-1.74, 8.583, -13.356], [-3.442, 11.581, -13.256], [-3.486, 4.435, -13.006], [1.748, 5.86, -13.1], [-1.189, 5.998, -12.903], [0.047, 1.792, -11.603], [-4.021, 2.148, -11.55], [-3.921, 9.344, -11.463], [-4.102, 6.701, -11.361], [0.102, 7.509, -11.016], [-0.032, 4.431, -10.854], [-1.984, 1.974, -10.06], [2.11, 5.939, -10.03], [-1.985, 10.0, -9.999], [-2.098, 6.087, -10.012], [-6.055, 6.077, -9.951], [-6.027, 4.019, -8.584], [-2.046, 4.01, -8.564], [2.075, 7.996, -8.562], [-1.962, 8.042, -8.486], [1.968, 4.017, -8.451], [-4.045, 3.997, -7.122], [-7.991, 4.02, -7.106], [0.058, 8.004, -7.104], [-4.005, 8.026, -7.089], [-0.051, 4.046, -7.078], [0.01, 10.024, -5.688], [-4.01, 6.007, -5.685], [-4.012, 10.04, -5.678], [-0.006, 2.012, -5.684], [-0.004, 6.029, -5.657], [2.007, 6.02, -4.257], [-2.007, 2.007, -4.257], [-2.007, 6.02, -4.257], [-2.007, 10.033, -4.257], [-6.02, 6.02, -4.257], [2.007, 8.027, -2.838], [-2.007, 4.013, -2.838], [-2.007, 8.027, -2.838], [-6.02, 4.013, -2.838], [-6.02, 8.027, -2.838], [-4.013, 8.027, -1.419], [0.0, 0.0, -1.419], [0.0, 4.013, -1.419], [0.0, 8.027, -1.419], [-4.013, 4.013, -1.419], [-4.013, 10.033, 0.0], [0.0, 2.007, 0.0], [0.0, 6.02, 0.0], [0.0, 10.033, 0.0], [-4.013, 6.02, 0.0], [-2.007, 6.02, 1.419], [-2.007, 10.033, 1.419], [-6.02, 6.02, 1.419], [2.007, 6.02, 1.419], [-2.007, 2.007, 1.419], [-2.007, 8.027, 2.838], [-6.02, 4.013, 2.838], [-6.02, 8.027, 2.838], [2.007, 8.027, 2.838], [-2.007, 4.013, 2.838], [0.0, 4.013, 4.257], [0.0, 8.027, 4.257], [-4.013, 4.013, 4.257], [-4.013, 8.027, 4.257], [0.0, 0.0, 4.257], [0.003, 6.021, 5.664], [-0.004, 10.032, 5.68], [-4.023, 6.019, 5.656], [-4.01, 10.027, 5.678], [-0.018, 2.01, 5.676], [-2.018, 5.99, 7.057], [-6.023, 6.05, 7.068], [2.003, 6.001, 7.076], [-2.022, 1.998, 7.107], [-2.005, 10.024, 7.116], [-2.053, 4.018, 8.507], [-2.015, 7.961, 8.514], [-6.027, 4.064, 8.503], [2.002, 7.99, 8.499], [-6.012, 8.031, 8.517], [-0.02, 3.95, 9.894], [0.043, 7.896, 9.982], [-4.036, 4.072, 9.993], [-0.031, 0.022, 9.975], [-4.039, 8.083, 9.999], [-1.601, 9.948, 10.527], [-2.867, 2.01, 11.291], [0.152, 5.86, 11.391], [-4.146, 6.067, 11.417], [-0.205, 2.037, 11.441], [-3.976, 10.126, 11.599], [-2.009, 5.926, 12.643], [-0.103, 7.992, 13.14], [-6.14, 6.207, 13.121], [1.961, 5.473, 13.341], [-1.494, 3.492, 13.568], [-5.464, 2.821, 13.443], [-3.218, 8.179, 13.441], [3.423, 8.239, 13.486], [-2.357, 5.985, 15.557], [1.51, 7.364, 15.719], [-6.398, 4.672, 15.696], [-5.048, 7.331, 15.734], [0.288, 4.626, 15.803], [-1.119, 8.731, 15.926], [-3.799, 10.062, 15.804], [-3.708, 3.338, 15.882], [-1.072, 1.946, 16.005], [3.563, 7.994, 18.171], [-1.763, 10.738, 18.159], [0.881, 9.355, 18.222], [2.228, 5.326, 18.087], [-3.101, 8.049, 18.147], [-0.447, 6.664, 18.12], [0.961, 2.638, 18.141], [-4.371, 5.356, 18.104], [-1.724, 3.988, 18.187], [-1.103, 2.003, 20.606], [-6.432, 4.682, 20.519], [-3.774, 3.341, 20.584], [1.556, 7.339, 20.508], [-3.78, 10.029, 20.506], [-1.116, 8.692, 20.614], [0.247, 4.661, 20.513], [-5.09, 7.356, 20.495], [-2.423, 6.001, 20.55], [3.573, 8.082, 22.95], [-1.782, 10.722, 22.933], [0.888, 9.352, 22.97], [2.274, 5.384, 22.869], [-3.074, 8.028, 22.951], [-0.416, 6.662, 22.924], [0.973, 2.687, 22.94], [-4.374, 5.343, 22.941], [-1.701, 3.967, 22.983]]}}], "notes_on_the_results": {"notes": ["in 2 of its 4 cells the two crystals have mixed, so the interface isn't abrupt: the barrier there is that of the mixed layer found, and not of the contact's own crystal and face, and the interface energy includes the heat of that reaction, as far as this thin cell and short search let it go", "the search could add or remove atoms at the chemical potentials given, as if from a reservoir, and the interface energy includes what that gained; had the two crystals been their only source, with pure elements left over, the same cells would give 0.63 J/m², or less if those elements reacted in turn"]}, "run_times": ["structure search with the learned potential PET-MAD, 4 runs (125 to 148 atoms): 485 to 912 s each on 16 vCPUs (AMD EPYC).", "r²SCAN relaxation in our DFT code, 3 runs (125 to 148 atoms): 170 to 344 s each on 16 vCPUs (AMD EPYC, Intel Xeon).", "r²SCAN single point in our DFT code (133 atoms): 1,266 s on 16 vCPUs (AMD EPYC).", "r²SCAN single point in our DFT code (125 atoms): 292 s on 16 vCPUs (AMD EPYC).", "r²SCAN single point in our DFT code (148 atoms): 152 s on 60 vCPUs (AMD EPYC).", "structure search with the learned potential PET-MAD (130 atoms): 609 s on 16 vCPUs (Intel Xeon).", "r²SCAN relaxation of a contact's cell in our DFT code (130 atoms): 187 s on 16 vCPUs (Intel Xeon).", "r²SCAN single point of a contact's cell in our DFT code (130 atoms): 98 s on 32 vCPUs (AMD EPYC).", "r²SCAN single point of the bulk semiconductor in our DFT code (2 atoms): 5 s on 16 vCPUs (Intel Xeon).", "r²SCAN single points of the bulk references in our DFT code (2 atoms): 3 s on 16 vCPUs (AMD EPYC).", "r²SCAN single points of the bulk references in our DFT code, 3 runs (1 to 2 atoms): 3 to 7 s each on 8 vCPUs (AMD EPYC, Intel Xeon)."]}